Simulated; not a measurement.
{"formula": "Tl6SI4", "space_group": "P4/mnc", "property": "the band gap in the modified Becke–Johnson potential, a semilocal stand-in for a hybrid", "method": {"name": "the mBJ potential, starting from the crystal as relaxed in r²SCAN+rVV10", "program": "VASP 6.6.1", "run_in": "mBJ", "in_general": "Tran and Blaha's potential (2009) is made for gaps. It is self-consistent on the ground state's structure and magnetic order, without spin–orbit coupling. In our tests against measured gaps, it erred by 0.2 eV without bias for 29 common s–p semiconductors, where r²SCAN was 0.55 too low. mBJ averaged 0.7 too low for wide-gap insulators, 0.4 for empty d shells and 1.3 for copper(I). Open d shells can be far off. VASP gives the potential and its levels, and our own scripts find the band edges.", "caveats": ["The authors of mBJ fitted its two parameters to the measured band gaps of 23 solids, and this crystal may have been among them."]}, "structure": {"cell": {"a": 9.123, "c": 9.635}, "sites": [["Tl", "4e", 0, 0, 0.2999], ["Tl", "8h", 0.1086, 0.3106, 0], ["S", "2a", 0, 0, 0], ["I", "8g", 0.1623, 0.6623, 0.25]], "relaxed_in": "r²SCAN+rVV10", "starting_structure": "a measured one from the Crystallography Open Database"}, "values": {"band_gap_in_mBJ_in_eV": 2.13, "excess_of_the_least_direct_gap_over_the_band_gap_in_mBJ_in_eV": 0}, "notes_on_the_results": {"notes": ["Band gap in mBJ, by VASP, on the structure that r²SCAN+rVV10 gave: 2.13 eV, direct, at Γ.", "The potential's strength c, which follows from the cell's mean of |∇ρ|/ρ, is 1.25. Becke and Johnson's own potential has c = 1.", "Band gap in r²SCAN+rVV10 itself, by our DFT code in the ground state: 1.75 eV, direct, at Γ."]}, "run_times": {"this_calculation": ["VASP, mBJ ground state and band-edge search (22 atoms, 3×3×3 k-mesh): 16 min on 16 vCPUs (Intel Xeon)."]}}